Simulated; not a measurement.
{"formula": "KNaUBr6", "space_group": "P-31c", "property": "relaxed structure and formation energy", "method": {"name": "r²SCAN+U (U = 1 eV on uranium)", "program": "dft", "known_error": "On oxides and halides of Ce and uranium in our tests, it missed measured formation enthalpies by 0.04 eV per atom on average."}, "notes": ["A learned potential took the relaxation's first steps, and DFT finished it. No distortion of lower symmetry was looked for, except any that an order of spins or orbitals brings, so the crystal may be unstable against one.", "The values with spin–orbit coupling rest on a further run, with no atom moved and the spins started along c. All the others leave it out.", "The hull is built from a list of measured and predicted phases of these elements, in the same method. Most of those were relaxed by a learned potential and then loosely by DFT, which in a few left the potential's cell as it was.", "The energies of the metals with a U, and of O₂, F₂ and Cl₂, each have a shift that is fitted to measured formation enthalpies.", "The formation energy is relative to bcc K, bcc Na, uranium's fitted energy and solid Br₂.", "Our list of phases has no other structure of this formula, so none was compared.", "The moments on uranium are the spins alone, without the orbital moment, which opposes the spin and is usually as large or larger. The real moments on uranium, and their order, may be quite different, or they may vanish.", "Uranium has no stable isotope, so this crystal is radioactive.", "The formation energy isn't corrected for spin–orbit coupling.", "In our tests on UO₂, CeO₂ and CeF₃, the gap in r²SCAN+U was about 1 to 3 eV too narrow (against the measured gaps in Chen and Kaltsoyannis, J. Phys. Chem. C 126, 11426, 2022; Lukens et al., Chemical Science, 2023; and Itoh et al., Journal of Luminescence, 2009).", "With spin–orbit coupling a gap in r²SCAN+U is usually too narrow, so it needn't be nearer the real one than the gap without.", "r²SCAN+U can choose the wrong magnetic order, or give one to a crystal that really has none."], "caution": "Some of these results are doubtful; see the notes after them.", "structure": {"cell": {"a": 7.438, "c": 14.072}, "sites": [["K", "2b", 0, 0, 0], ["Na", "2c", "1/3", "2/3", 0.25], ["U", "2d", "2/3", "1/3", 0.25], ["Br", "12i", 0.0176, 0.3726, 0.6341]], "relaxed_in": "r²SCAN+U (U = 1 eV on uranium)", "before_relaxation": {"source": "a calculated one from the Alexandria database", "space_group": "P-31c", "cell": {"a": 7.536, "c": 14.352}, "sites": [["K", "2b", 0, 0, 0], ["Na", "2c", "1/3", "2/3", 0.25], ["U", "2d", "2/3", "1/3", 0.25], ["Br", "12i", 0.0223, 0.3752, 0.6366]]}}, "values": {"formation_energy_eV_per_atom": -1.768, "energy_above_hull_meV_per_atom": 7, "band_gap_eV": 1.81, "gap_is_direct": false, "least_direct_gap_eV": 1.82, "density_g_per_cm3": 3.84, "volume_Å3_per_atom": 37.46, "magnetic_order": "ferromagnetic", "kind_of_order_is_decided_in_this_method": false, "net_moment_μB_per_formula_unit": 2.0, "band_gap_with_spin_orbit_eV": 1.46, "dimensions_of_bonding": 3, "is_polar": false, "nearest_neighbours_Å": {"U–Br": 2.8, "Na–Br": 2.97, "K–Br": 3.3}, "neighbours": {"K": "6 Br at 3.30 Å [KBr₆ octahedron]", "Na": "6 Br at 2.97 Å [NaBr₆ octahedron, angles 81 to 95°]", "U": "6 Br at 2.80 Å [UBr₆ octahedron, angles 87 to 95°]", "Br": "1 U at 2.80 Å, 1 Na at 2.97 Å and 1 K at 3.30 Å"}, "lowest_mixture_of_other_formulas": [{"formula": "K2UBr6", "space_group": "P2_1/c", "share_of_atoms": 0.5, "formation_energy_eV_per_atom": -1.836, "structure_is_from": "Alexandria"}, {"formula": "Na2UBr6", "space_group": "P-31m", "share_of_atoms": 0.5, "formation_energy_eV_per_atom": -1.713, "structure_is_by_analogy": true}], "energy_above_that_mixture_meV_per_atom": 7}, "notes_on_the_results": {"notes": ["Through its 6 Br, Na shares edges with 3 U. Through its 6 Br, U shares edges with 3 Na. That count leaves out K.", "The Na₂UBr₆ in the mixture lies 10 meV per atom below a measured form, which is in space group P-3m1 (COD 1529663).", "The magnetic order is undecided, since the lowest states are too close to rank with confidence. The spins lie 7.4 Å or more apart and hardly couple, so they would be paramagnetic at all but the lowest temperatures.", "Occupations of the f shells' natural orbitals, out of 1 for each spin, with U = 1 eV on uranium: U, majority 1.00 × 2, 0.15 × 2, 0.07, 0.04 × 2 and minority 0.09 × 2, 0.08, 0.04 × 2, 0.02, 0.00. These 5f orbitals are found without spin–orbit coupling, which would mix them, so the real states are combinations of them.", "The electrons with a U may settle in several states, and this is the lowest that a search found in this cell.", "The band gap is indirect, from a point near k = (0.67, −0.33, 0.44) to M. Both edges of the gap belong to the majority spin. The least direct gap within one spin lies at M. Here k is in the reciprocal axes of the conventional cell."]}, "run_times": {"relaxation_and_ground_state": ["The learned potential PET-OMat, first guess at the structure, which DFT may not use (18 atoms): 8 s on 4 vCPUs (AMD EPYC).", "r²SCAN+U single point, 8 runs (18 atoms): from 18 s (18 k-points, light settings) to 86 s (18 k-points, spin-polarised) on 4 vCPUs (Intel Xeon), summing to 7.5 min.", "r²SCAN+U single point, 4 runs (36 atoms, spin-polarised, light settings): from 17 s (9 k-points) to 55 s (16 k-points) on 16 vCPUs (Intel Xeon), summing to 2.6 min.", "r²SCAN+U search for the lowest filling of the orbitals, 2 runs (18 atoms, 4 k-points, spin-polarised, light settings): 26 to 29 s each on 4 vCPUs (Intel Xeon).", "r²SCAN+U relaxation, 3 runs (18 atoms, spin-polarised): from 61 s (75 k-points, 2 steps) to 2.6 min (18 k-points, 9 steps) on 16 vCPUs (Intel Xeon), summing to 5.0 min.", "r²SCAN+U single point with band energies, 3 runs (18 atoms, spin-polarised): from 20 s (75 k-points, bands at 18 k-points) to 45 s (75 k-points, bands at 30 k-points) on 16 vCPUs, summing to 1.7 min.", "r²SCAN+U+SOC single point with band energies, 2 runs (18 atoms, 12 k-points): 3.4 min (bands at 14 k-points) and 7.7 min (with a search for the band edges over many further k-points) on 16 vCPUs.", "Together these used 6.0 vCPU-hours."]}}